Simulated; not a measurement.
{"formula": "In2Nb3Cl9", "space_group": "C2/m", "property": "band gap", "method": {"name": "HSE06, without phonons or spin–orbit coupling, but for the values that name the coupling", "program": "dft", "known_error": "We have no test on such crystals, and in our tests on other compounds of early transition metals HSE06 was usually wider than the measured gap, mostly an edge of absorption, by 0.4 to 1.0 eV."}, "notes": ["HSE06's band edges were sought on its k-mesh, at points where the ground state's bands lie at or near their edges, and where its own levels pointed to a narrower gap. So a place that symmetry doesn't fix is usually taken from those bands, and is only rough.", "Coordinates of k are in the reciprocal axes of the conventional cell."], "values": {"band_gap_eV": 1.41, "gap_type": "indirect", "valence_top_at": "Γ", "conduction_bottom_at": "near k = (0.6, 0, 0.2)", "least_direct_gap_eV": 1.48, "least_direct_gap_at": "Γ", "band_gap_with_spin_orbit_eV": 1.39}, "structure": {"cell": {"a": 11.294, "b": 15.105, "c": 9.608, "beta": 116.26}, "sites": [["In", "8j", 0.1059, 0.1488, 0.3429], ["Nb", "4i", 0.3959, 0, 0.1322], ["Nb", "8j", 0.1239, 0.4038, 0.1416], ["Cl", "4g", 0, 0.2718, 0], ["Cl", "4i", 0.2031, 0, 0.6658], ["Cl", "4i", 0.264, 0, 0.2973], ["Cl", "8j", 0.025, 0.3859, 0.3223], ["Cl", "8j", 0.2178, 0.2198, 0.6747], ["Cl", "8j", 0.2324, 0.1145, 0.988]], "relaxed_in": "r²SCAN", "starting_structure": "a calculated one from the Materials Cloud three-dimensional crystals database, as copied in the data set Massive Atomic Diversity"}, "ground_state": {"method": "r²SCAN", "program": "dft", "energy_above_hull_meV_per_atom": 0, "band_gap_eV": 1.07, "magnetic_order": "none"}, "notes_on_the_results": {"notes": ["The gap with spin–orbit coupling is HSE06's, less the 0.02 eV that the coupling takes from the gap in r²SCAN on this structure."]}, "run_times": {"this_property": ["HSE06 single point with band energies (28 atoms, 20 k-points, bands at 5 k-points): 59 s on 32 vCPUs (AMD EPYC).", "r²SCAN+SOC single point with band energies (28 atoms, 18 k-points, with a search for the band edges over many further k-points): 38 s on 16 vCPUs (AMD EPYC).", "Together these used 42 vCPU-minutes.", "Of these, the runs added for a study of the band edges with spin–orbit coupling (methods run: r²SCAN+SOC) used 10 vCPU-minutes.", "A calculation may also rest on runs that weren't added for it."]}}